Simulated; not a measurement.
{"formula": "Pd", "space_group": "Fm-3m", "property": "the elastic constants, and the bulk, shear and Young's moduli", "method": {"name": "small strains, starting from the crystal as relaxed in OFR2", "program": "VASP 6.6.1", "run_in": "OFR2", "as_run": ["VASP strained the relaxed crystal, in OFR2."], "in_general": "The cell is strained slightly along each independent direction, its atoms are relaxed, and the elastic constants are read from the stresses, in the ground state's own method and magnetic order. The moduli are Hill's means for a dense polycrystal at 0 K. They say how a perfect crystal gives at first, and nothing of when it yields or breaks. Our DFT code, VASP or ABINIT gives the forces and stresses, and our own scripts fit the constants to them. Outside our DFT code they also relax the atoms, and they correct VASP's stress for its cutoff."}, "notes": ["VASP strained the relaxed crystal, in OFR2."], "values": {"bulk_modulus_in_GPa": 195, "shear_modulus_in_GPa": 50, "Young's_modulus_in_GPa": 138}, "structure": {"cell": {"a": 3.885}, "sites": [["Pd", "4a", 0, 0, 0]], "relaxed_in": "OFR2", "starting_structure": "a measured one from the Crystallography Open Database"}, "notes_on_the_results": {"notes": ["Elastic constants in GPa (atoms relaxed under strains of about 2%): C₁₁ = 231, C₁₂ = 177, C₄₄ = 76.2.", "A polycrystal, by Hill's mean: bulk modulus 195 GPa, shear modulus 50.0 GPa, Young's modulus 138 GPa, Poisson's ratio 0.38."]}, "run_times": {"this_calculation": ["The learned potential PET-OMat, finite-difference Hessian to precondition DFT's relaxation, 3 runs (1 atom): 1 s each on 4 vCPUs (AMD EPYC), summing to 3 s.", "VASP, OFR2 relaxation in a fixed cell for the elastic constants, 2 runs (1 atom, 30×30×30 k-mesh, spin-polarised, 1 step): 3.0 to 4.0 min each on 32 vCPUs (AMD EPYC).", "VASP, OFR2 relaxation in a fixed cell for the elastic constants (1 atom, 30×30×30 k-mesh, spin-polarised, 1 step): 77 s on 16 vCPUs (AMD EPYC).", "Together these used 4.1 vCPU-hours."]}}